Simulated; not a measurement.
{"formula": "Al3BC3", "space_group": "P6_3cm", "property": "point defect", "of": {"defect": "interstitial Al"}, "method": {"name": "r²SCAN supercell at one k-point, searched from several starting structures in PBEsol, corrected for its size, and set against HSE06's band edges", "program": "VASP 6.6.1, with our DFT code for the band edges and the permittivity, and pydefect 0.10.1 for the correction"}, "notes": ["Charges from +3 to −3 were calculated, in a supercell of 126 atoms whose images lie 10.2 Å apart. There, at one mean-value k-point, away from Γ, VASP relaxed 18 defect structures with PBEsol, and then, with r²SCAN, the best at each charge that the defect held. A relaxation stops, often at its first step in the second functional, once it is predicted to gain under 4 meV more in the first or 8 meV in the second, and that gain is counted. One that runs out of steps may have up to 50 meV left. The size correction (after Kumagai and Oba) uses a static permittivity of 8.8 to 16.7 by axis.", "The remaining notes are on the crystal's structure and ground state.", "The gap in r²SCAN is typically 20 to 30% too narrow, by our tests."], "caution": "Some of these results are doubtful; see the notes after them.", "values": {"host_band_gap_eV": 2.58, "stable_charges": null, "transition_levels": [{"charges": "+3/+1", "above_valence_band_eV": null, "below_conduction_band_eV": null}, {"charges": "+1/0", "above_valence_band_eV": null, "below_conduction_band_eV": null}, {"charges": "0/-1", "above_valence_band_eV": 1.85, "below_conduction_band_eV": 0.73}, {"charges": "-1/-2", "above_valence_band_eV": 2.26, "below_conduction_band_eV": 0.31}], "formation_energy_with_fermi_level_at_valence_band_top_eV": {"+3": 0.62, "+2": 2.08, "+1": null, "0": 4.93, "-1": 6.78, "-2": 9.04, "-3": 11.72}, "formation_energy_with_fermi_level_in_mid_gap_eV": null, "growth_for_these_energies": {"favours_the_defect": "most", "chemical_potentials_from_elements_at_0_K_eV": {"Al": -0.18}, "in_equilibrium_with": ["solid Al₄C₃ from the Materials Project", "solid Al₃BC from our own calculations"]}, "opposite_growth": {"chemical_potentials_from_elements_at_0_K_eV": {"Al": -0.46}, "in_equilibrium_with": ["elemental C", "solid B₄C from the Materials Project"], "adds_to_formation_energy_eV": 0.28}, "unpaired_electrons": {"+3": 0, "+1": 0, "0": 1, "-1": 0, "-2": 1}}, "structure": {"cell": {"a": 5.901, "c": 15.854}, "sites": [["Al", "2a", 0, 0, 0], ["Al", "4b", "1/3", "2/3", 0.0288], ["Al", "6c", 0.3201, 0, 0.1442], ["Al", "6c", 0.3474, 0, 0.8894], ["B", "2a", 0, 0, 0.2767], ["B", "4b", "1/3", "2/3", 0.2608], ["C", "2a", 0, 0, 0.186], ["C", "2a", 0, 0, 0.3665], ["C", "4b", "1/3", "2/3", 0.1702], ["C", "4b", "1/3", "2/3", 0.3512], ["C", "6c", 0.3331, 0, 0.0169]], "relaxed_in": "r²SCAN", "starting_structure": "a calculated one from the Alexandria database"}, "ground_state": {"method": "r²SCAN", "program": "our DFT code", "energy_above_hull_meV_per_atom": 0, "magnetic_order": "none"}, "notes_on_the_results": {"notes": ["Aligned by the mean electrostatic potential, HSE06's valence-band top lies 0.43 eV below r²SCAN's, and its conduction-band bottom 0.04 eV above r²SCAN's, whose gap is 2.10 eV with the supercell's settings. Unless it is said below, a deep level stays put while those edges move, so its depth changes by that edge's shift.", "At a charge of +3, it has 5 C at 2.07 to 2.39 Å and 5 Al at 2.42 to 2.49 Å. At a charge of 0, with one unpaired electron and 46% of the atoms' spin on two B and one Al, it has 3 C at 1.96 Å and 3 B at 2.04 to 2.17 Å. At a charge of −1, it has 3 C at 1.98 Å and 3 B at 2.04 to 2.12 Å, and 2 B atoms have moved 0.8 Å off their sites. At a charge of −2, with one unpaired electron and 49% of the atoms' spin on one B, it has 4 C at 1.97 to 2.19 Å and 3 B at 2.07 to 2.15 Å, and 2 B atoms have moved 0.8 to 0.9 Å off their sites.", "At a charge of −3 it or the atoms near it can rearrange, but the best such structure that was found misses being stable by 0.11 eV where it comes nearest: it has 3 C at 2.00 to 2.08 Å, 3 B at 2.09 to 2.16 Å and 1 Al at 2.42 Å, and 2 B atoms have moved 0.9 to 1.0 Å off their sites.", "From its element at 0 K, whatever else that would form, it costs 0.18 eV less.", "The following capture's numbers are only for information, and aren't settled, since the energy of one of its two charges isn't. At a charge of +1 the defect can capture an electron from the conduction-band bottom, which frees 1.35 eV. The atoms then rearrange, by 24.7 amu^½ Å in mass-weighted distance, and give 1.10 eV to phonons, so the emission peaks at 0.26 eV. Of that relaxation, 0.10 eV is the correction for the cell's size, mostly for the ions' polarisation beyond it. The motion and its forces are only those within the cell. An atom moves by 1.5 Å or more, so that distance is too long if a like site lies nearer. By the forces that set off that motion, the phonons' mean energy is 31 meV, and so the Huang–Rhys factor is 35. That makes the band 0.44 eV wide at half its height in the cold, and 0.59 eV at 300 K. The two states' parabolas cross 0.01 eV up, which is the classical barrier to capture without light. Any error in HSE06's gap passes into these energies. This capture is at the level (+1/0), 1.22 eV above the valence-band top and 1.35 eV below the conduction-band bottom. That isn't among the levels above, since the state at a charge of +1 misses being stable by 0.22 eV where it comes nearest. In that state, it has 5 C at 2.02 to 2.35 Å and 2 Al at 2.41 to 2.46 Å.", "The closed shell at a charge of +1 came out unstable beside a stable open one, from whose structure it wasn't started. So a lower form or spin of it may have been missed, and its energy and levels aren't settled. That charge may be the lowest in mid-gap, so the energy there isn't settled.", "These numbers aren't settled, and are only for information. The charges that came out stable are +3, 0, −1 and −2. With the Fermi level at the valence-band top, the formation energy came out at 3.71 eV at a charge of +1. Counted from the valence-band top, the runs put the level (+3/0) at 1.44 eV. In mid-gap the formation energy came out at 4.48 eV.", "The size correction reaches 1.8 eV, so the energy at a charge of +3 is less sure. Each charge's spin was chosen at a k-point that splits degenerate levels, and in PBEsol unless another came close there, so a higher one may be the true one. Only its likeliest places were calculated, so a lower one may have been missed. Only the nearest neighbours are listed, so longer bonds may be left out. HSE06 often makes so wide a gap too narrow, by a few tenths of an eV or, in the widest, by over 2 eV, so levels may lie further from one edge or both than is given, and one just inside the true gap may be missed. The edges' error also passes into the formation energies of charged states, and of those with a shallow or localised carrier."], "on_the_method": {"known_error": "This sort of defect wasn't checked systematically, but donors' levels deeper than 0.1 eV were 0.4 eV from measured ones on average, and anion vacancies' 0.6 eV; formation energies were 0.5 eV off for Schottky and Frenkel pairs, nearly all in halides, and a like calculation of neutral oxygen vacancies was 0.8 eV off."}}, "run_times": {"this_property": ["Our DFT code, r²SCAN single point (42 atoms, 32 k-points): 20 s on 4 vCPUs (Intel Xeon).", "Our DFT code, HSE06 single point with band energies (42 atoms, 32 k-points, bands at 1 k-point): 2.8 min on 16 vCPUs (Intel Xeon).", "Our DFT code, r²SCAN single point with band energies (42 atoms, 50 k-points, bands at 4 k-points): 18 s on 16 vCPUs (Intel Xeon).", "Our DFT code, r²SCAN DFPT Γ-point phonons, permittivity and Born charges with their ground state (42 atoms, 50 k-points, further k-points of its own for the field's response): 4.0 min on 16 vCPUs (Intel Xeon).", "pydefect, finite-size charge corrections, 22 runs: 2 to 7 s each on 4 vCPUs (AMD EPYC), summing to 75 s.", "Its runs, timed or not, include those on the perfect crystal, and any on an element, but not those behind its hull of competing phases."]}}